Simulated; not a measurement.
{"material": "amorphous Ho₀.₉Ge₀.₁O₁.₅₅ on monolayer WSe₂", "family": "amorphous insulators on monolayer channels", "design": {"channel": "WSe2", "host": "Ho", "guest": "Ge", "share": 0.1, "nitrogen": 0}, "what": "one periodic stack of amorphous Ho₀.₉Ge₀.₁O₁.₅₅ and monolayer WSe₂, with two interfaces", "formula": "Ho42W12Ge5H8O77Se24", "method": "A stack is periodic, with one perfect trigonal prismatic sheet of 12 formula units between the two faces of a film of the insulator. The film was melted and quenched alone by the learned potential PET-MAD, with every mass set to 25 u, and four hydrogens on each face, which extra anions balance (two H₂O in an oxide). Restraints kept it within 21 Å, the anions apart, and each hydrogen on an anion near its face. That potential, with D3's dispersion, laid the sheet on the film and set the stack's height. Then r²SCAN+rVV10 relaxed its atoms for up to about eight steps at Γ, and r²SCAN at one other k-point lined up the sheet and the film's middle by the potentials at their atoms. The insulator's edges are medians over 6 cells of the glass alone, which PET-MAD quenched and r²SCAN relaxed. They are from PBE0 with 1/ε∞ of exact exchange, in one snapshot of PET-MAD's zero-point and 300 K vibrations. The sheet is cut from the 2H crystal, as r²SCAN+rVV10 relaxes that. Its edges are the free sheet's in HSE06, each moved as spin–orbit coupling moves r²SCAN's. The code is our DFT code, but for the crystal, the spin–orbit shifts and the glass's ε∞, which are VASP's.", "check_against_measurements": {"summary": "This method failed its check, against 20 barriers for holes by photoemission on MoS₂ and WS₂ of one or more layers. A change of insulator was 1.31 eV off (root mean square), where 0.5 was allowed and predicting no change gives 1.28. The values were 1.0 eV off, and the worst, one each of TiO₂ and ZnO, 2.5 eV. Three changes of channel on silica were 0.95 eV off, against 0.57. Six conduction edges by internal photoemission were from 0.4 eV too low to 1.4 eV too high. These figures are from before hydrogen was tethered to the anions in the melt. The channel's gap, which the barrier for electrons subtracts, is unchecked, as are the density, the permittivity and the bonds.", "properties": {}}, "known_limit": "Where our DFT code holds a lanthanide's 4f shell in the core, it uses pslibrary's PAW files with an added f projector. That projector was set by agreement with VASP, so a repeat in VASP isn't wholly independent.", "caveats": ["The barriers rest on the dipoles of the film's faces, which the potential and the assumed amount of hydrogen set, and the standard errors leave that out. The potential feels no long-range field, and nothing keeps a film unpolarised. So a stack's barriers are for the film's middle, between faces whose own can differ by 2 eV. An insulator that is grown on a sheet may meet it quite differently, and its screening of the sheet's gap isn't included.", "A stack has a gap if r²SCAN gives it over 0.3 eV at its one k-point. The others are averaged in, and the mean is unsound if they are the majority.", "The learned potential treated Ho as Y. DFT has Ho with its 4f shell in the core, so the edges leave out any 4f levels.", "By our own rule, a cell is partly crystallised if its cations' strongest Bragg peak is over half a perfect crystal's. Glassy ones have 0.15 to 0.4 of it, and some lie between.", "The hybrid's gaps of these glasses can miss those of real films by about 2 eV either way. Silica's is 9.9 eV against a measured 8.9 (Afanas'ev and Stesmans, 2000).", "The quick quench leaves defects in some films, such as molecules of water, or silicon with under four anions."], "this_stack": {"electron_barrier_ev": 2.536, "hole_barrier_ev": 1.274, "r2scan_gap_at_one_k_point_ev": 1.846}, "mean_of_all_stacks": {"electron_barrier_ev": 2.484, "hole_barrier_ev": 1.325, "percent_with_a_gap": 100.0}, "partly_crystallised": false, "strongest_bragg_peak_of_the_cations": 0.433, "closest_pair_across_without_hydrogen": {"atoms": "Se–O", "angstrom": 3.1}, "hydrogens_on_no_anion": 0, "quench_ps": 15.0, "structure_from_learned_potential": {"lattice_angstrom": [[11.424, 0.0, 0.0], [-5.712, 9.894, 0.0], [0.0, 0.0, 24.994]], "sites_fractional": [["W", 0.132, 0.667, 0.0588], ["Se", 0.7984, 0.3333, 0.9922], ["Se", 0.7974, 0.334, 0.1253], ["W", 0.2975, 0.0005, 0.0578], ["Se", 0.9659, 0.6671, 0.992], ["Se", 0.9656, 0.6674, 0.1253], ["W", 0.1331, 0.1683, 0.0579], ["Se", 0.7983, 0.834, 0.9928], ["Se", 0.7994, 0.8332, 0.1258], ["W", 0.2972, 0.4993, 0.0584], ["Se", 0.964, 0.167, 0.9926], ["Se", 0.967, 0.1684, 0.125], ["W", 0.465, 0.8335, 0.0595], ["Se", 0.1316, 0.5006, 0.9919], ["Se", 0.1323, 0.501, 0.1253], ["W", 0.4648, 0.3367, 0.0578], ["Se", 0.1315, 0.0003, 0.9911], ["Se", 0.1323, 0.0015, 0.1247], ["W", 0.6328, 0.6671, 0.059], ["Se", 0.2984, 0.3352, 0.9909], ["Se", 0.2982, 0.3338, 0.125], ["W", 0.7995, 0.0001, 0.0598], ["Se", 0.465, 0.6675, 0.993], ["Se", 0.4645, 0.6648, 0.1244], ["W", 0.6323, 0.1676, 0.0586], ["Se", 0.2997, 0.8335, 0.9921], ["Se", 0.2986, 0.8356, 0.1251], ["W", 0.7991, 0.5012, 0.0587], ["Se", 0.4657, 0.1684, 0.992], ["Se", 0.4632, 0.1695, 0.1225], ["W", 0.9657, 0.8339, 0.0586], ["Se", 0.6335, 0.5015, 0.9921], ["Se", 0.6321, 0.5008, 0.1254], ["W", 0.9657, 0.335, 0.0589], ["Se", 0.633, 0.9987, 0.9941], ["Se", 0.6324, 0.0014, 0.1257], ["O", 0.4207, 0.6819, 0.5443], ["O", 0.0307, 0.072, 0.3609], ["O", 0.934, 0.444, 0.6128], ["O", 0.9041, 0.0544, 0.5877], ["Ho", 0.024, 0.4802, 0.6982], ["O", 0.5881, 0.1019, 0.8869], ["O", 0.9278, 0.4238, 0.8708], ["Ho", 0.5405, 0.7522, 0.4685], ["Ho", 0.0475, 0.7719, 0.6324], ["Ho", 0.7307, 0.7995, 0.8233], ["Ho", 0.9908, 0.0148, 0.669], ["O", 0.4773, 0.6668, 0.6704], ["Ho", 0.0001, 0.2947, 0.5963], ["Ho", 0.7252, 0.2641, 0.2721], ["O", 0.8728, 0.7918, 0.6574], ["O", 0.3722, 0.6214, 0.4101], ["O", 0.805, 0.8166, 0.3215], ["O", 0.096, 0.9677, 0.6003], ["O", 0.2467, 0.506, 0.7188], ["O", 0.4523, 0.1786, 0.649], ["O", 0.9408, 0.7063, 0.2687], ["O", 0.1593, 0.6874, 0.6785], ["O", 0.7052, 0.2258, 0.7964], ["Ho", 0.8579, 0.891, 0.4051], ["O", 0.964, 0.0572, 0.4675], ["Ho", 0.5244, 0.0017, 0.3987], ["Ho", 0.1413, 0.4814, 0.4153], ["O", 0.1434, 0.6916, 0.4614], ["O", 0.4893, 0.9094, 0.4778], ["Ho", 0.4465, 0.4429, 0.8269], ["O", 0.4405, 0.0493, 0.7387], ["Ho", 0.3151, 0.4622, 0.5235], ["Ho", 0.4887, 0.1603, 0.8249], ["O", 0.238, 0.6737, 0.2516], ["O", 0.3516, 0.3455, 0.7477], ["O", 0.5922, 0.4851, 0.6586], ["Ho", 0.3657, 0.4187, 0.656], ["O", 0.9541, 0.3668, 0.2465], ["Ge", 0.6269, 0.2024, 0.5247], ["O", 0.2315, 0.3475, 0.4466], ["Ho", 0.6714, 0.8988, 0.307], ["Ho", 0.303, 0.8945, 0.5038], ["O", 0.8356, 0.4515, 0.3201], ["O", 0.7628, 0.7812, 0.481], ["Ge", 0.404, 0.6535, 0.7362], ["Ho", 0.9602, 0.9182, 0.5334], ["Ho", 0.6889, 0.6767, 0.6984], ["O", 0.8573, 0.4979, 0.4648], ["Ho", 0.2975, 0.1396, 0.581], ["O", 0.5269, 0.8081, 0.2392], ["O", 0.1521, 0.9203, 0.6988], ["O", 0.3278, 0.2357, 0.8566], ["O", 0.5187, 0.5878, 0.3211], ["O", 0.2117, 0.4623, 0.6058], ["Ho", 0.1386, 0.302, 0.7617], ["O", 0.9321, 0.2996, 0.3969], ["O", 0.5922, 0.3813, 0.8192], ["O", 0.0339, 0.2037, 0.8565], ["Ho", 0.0014, 0.2258, 0.3171], ["O", 0.9711, 0.3471, 0.7764], ["O", 0.0436, 0.0992, 0.2545], ["O", 0.3896, 0.7856, 0.7595], ["Ho", 0.6957, 0.3756, 0.6394], ["O", 0.187, 0.7485, 0.5694], ["O", 0.6815, 0.9244, 0.3996], ["Ho", 0.6913, 0.9874, 0.6144], ["O", 0.512, 0.5356, 0.4797], ["O", 0.6662, 0.506, 0.3953], ["O", 0.0848, 0.0904, 0.7603], ["Ho", 0.8763, 0.1878, 0.4707], ["O", 0.8247, 0.4623, 0.71], ["Ho", 0.3541, 0.6334, 0.3163], ["O", 0.6698, 0.3648, 0.5485], ["O", 0.4554, 0.0997, 0.5392], ["Ho", 0.8093, 0.1882, 0.8606], ["O", 0.591, 0.6363, 0.8782], ["O", 0.6775, 0.1555, 0.666], ["O", 0.7815, 0.6703, 0.7762], ["O", 0.5906, 0.1872, 0.3471], ["Ho", 0.4257, 0.1974, 0.3052], ["O", 0.4607, 0.8672, 0.3276], ["Ho", 0.2854, 0.1263, 0.7245], ["O", 0.1761, 0.4317, 0.3342], ["O", 0.7848, 0.1126, 0.2956], ["O", 0.6689, 0.1928, 0.4569], ["Ho", 0.2203, 0.818, 0.756], ["O", 0.2102, 0.1982, 0.658], ["Ho", 0.7912, 0.1349, 0.7379], ["O", 0.5266, 0.1046, 0.2355], ["Ho", 0.9997, 0.5646, 0.5292], ["O", 0.3555, 0.2479, 0.3751], ["O", 0.2581, 0.9922, 0.8103], ["O", 0.7747, 0.014, 0.8113], ["Ge", 0.0644, 0.4795, 0.8266], ["O", 0.7451, 0.1575, 0.5528], ["O", 0.9082, 0.6922, 0.5494], ["O", 0.2555, 0.9852, 0.2834], ["Ge", 0.1469, 0.7792, 0.4012], ["O", 0.7634, 0.9575, 0.6889], ["Ho", 0.3164, 0.6924, 0.617], ["Ho", 0.1263, 0.061, 0.8447], ["O", 0.9833, 0.2487, 0.6853], ["Ho", 0.3666, 0.8863, 0.2541], ["O", 0.0614, 0.6113, 0.7897], ["O", 0.1879, 0.0253, 0.5012], ["O", 0.9267, 0.8742, 0.8706], ["O", 0.0289, 0.832, 0.3886], ["O", 0.4654, 0.9197, 0.6349], ["Ho", 0.757, 0.37, 0.3978], ["Ho", 0.18, 0.138, 0.4284], ["O", 0.1432, 0.6572, 0.3573], ["Ho", 0.4446, 0.4619, 0.3968], ["O", 0.0378, 0.3781, 0.5093], ["Ho", 0.7988, 0.4812, 0.7934], ["O", 0.595, 0.3729, 0.268], ["O", 0.3677, 0.3475, 0.5725], ["Ge", 0.4969, 0.0609, 0.6729], ["O", 0.5313, 0.6446, 0.7733], ["Ho", 0.0356, 0.9162, 0.2974], ["Ho", 0.7197, 0.5676, 0.4926], ["Ho", 0.7167, 0.5767, 0.3076], ["O", 0.2108, 0.4684, 0.833], ["Ho", 0.0313, 0.5837, 0.2802], ["O", 0.3012, 0.9313, 0.4119], ["H", 0.5292, 0.7626, 0.2072], ["H", 0.511, 0.1408, 0.203], ["H", 0.0367, 0.1078, 0.2165], ["H", 0.9877, 0.3552, 0.2128], ["H", 0.6126, 0.6248, 0.9143], ["H", 0.103, 0.2886, 0.8717], ["H", 0.9288, 0.8037, 0.8909], ["H", 0.5405, 0.0383, 0.9149]]}, "structure_after_r2scan": {"lattice_angstrom": [[11.424, 0.0, 0.0], [-5.712, 9.894, 0.0], [0.0, 0.0, 24.994]], "sites_fractional": [["W", 0.0861, 0.6492, 0.0593], ["Se", 0.7528, 0.3157, 0.9922], ["Se", 0.7527, 0.3158, 0.1264], ["W", 0.2528, 0.9823, 0.0586], ["Se", 0.9198, 0.6487, 0.992], ["Se", 0.9192, 0.6488, 0.1263], ["W", 0.0866, 0.1495, 0.0584], ["Se", 0.7534, 0.8161, 0.9924], ["Se", 0.7535, 0.8148, 0.1266], ["W", 0.2523, 0.4811, 0.0588], ["Se", 0.9177, 0.1487, 0.9922], ["Se", 0.9204, 0.1495, 0.1259], ["W", 0.4183, 0.8139, 0.06], ["Se", 0.0861, 0.4827, 0.9921], ["Se", 0.0869, 0.4828, 0.1258], ["W", 0.4185, 0.3161, 0.0583], ["Se", 0.0865, 0.9822, 0.9917], ["Se", 0.0862, 0.9824, 0.1255], ["W", 0.5865, 0.6491, 0.0591], ["Se", 0.2523, 0.3158, 0.991], ["Se", 0.2524, 0.3149, 0.1258], ["W", 0.7533, 0.9813, 0.0598], ["Se", 0.4191, 0.6487, 0.9923], ["Se", 0.4183, 0.6463, 0.1259], ["W", 0.5864, 0.1495, 0.0591], ["Se", 0.2532, 0.815, 0.9924], ["Se", 0.2528, 0.8169, 0.1266], ["W", 0.7534, 0.4824, 0.0592], ["Se", 0.4198, 0.149, 0.9916], ["Se", 0.4181, 0.1502, 0.1247], ["W", 0.9195, 0.8151, 0.059], ["Se", 0.5868, 0.4822, 0.9923], ["Se", 0.5856, 0.4817, 0.1258], ["W", 0.9194, 0.3164, 0.0591], ["Se", 0.5853, 0.9793, 0.9944], ["Se", 0.5865, 0.9829, 0.1261], ["O", 0.4325, 0.6867, 0.5442], ["O", 0.0418, 0.0746, 0.3636], ["O", 0.9476, 0.4483, 0.6121], ["O", 0.9207, 0.0635, 0.5871], ["Ho", 0.0371, 0.4889, 0.6963], ["O", 0.6063, 0.1185, 0.8855], ["O", 0.9367, 0.4296, 0.8675], ["Ho", 0.5532, 0.7546, 0.4697], ["Ho", 0.0605, 0.7797, 0.6311], ["Ho", 0.7421, 0.8049, 0.819], ["Ho", 0.0061, 0.0208, 0.6675], ["O", 0.4944, 0.6721, 0.6669], ["Ho", 0.0173, 0.3032, 0.5964], ["Ho", 0.7322, 0.2626, 0.278], ["O", 0.8859, 0.7984, 0.657], ["O", 0.3795, 0.6217, 0.4134], ["O", 0.8189, 0.8177, 0.3243], ["O", 0.1091, 0.9736, 0.5996], ["O", 0.2614, 0.5162, 0.7156], ["O", 0.4663, 0.1843, 0.6473], ["O", 0.9561, 0.7073, 0.2734], ["O", 0.1707, 0.6951, 0.6768], ["O", 0.7181, 0.2322, 0.7928], ["Ho", 0.8696, 0.8958, 0.4071], ["O", 0.9753, 0.0631, 0.4683], ["Ho", 0.5426, 0.0033, 0.4006], ["Ho", 0.1484, 0.4818, 0.4184], ["O", 0.1569, 0.6956, 0.463], ["O", 0.5048, 0.9138, 0.4793], ["Ho", 0.4624, 0.4484, 0.8209], ["O", 0.4525, 0.0568, 0.7371], ["Ho", 0.3275, 0.4695, 0.5232], ["Ho", 0.5005, 0.1645, 0.8215], ["O", 0.2521, 0.6797, 0.255], ["O", 0.3668, 0.3561, 0.7429], ["O", 0.605, 0.4875, 0.6561], ["Ho", 0.3801, 0.4246, 0.653], ["O", 0.9572, 0.3645, 0.2505], ["Ge", 0.6401, 0.2072, 0.5257], ["O", 0.2422, 0.354, 0.4473], ["Ho", 0.6791, 0.8909, 0.3087], ["Ho", 0.3182, 0.8997, 0.504], ["O", 0.845, 0.4536, 0.3236], ["O", 0.7764, 0.7858, 0.4821], ["Ge", 0.4201, 0.6629, 0.7321], ["Ho", 0.9745, 0.9255, 0.5333], ["Ho", 0.7011, 0.6769, 0.6961], ["O", 0.8731, 0.5063, 0.4655], ["Ho", 0.31, 0.1439, 0.5801], ["O", 0.5499, 0.8308, 0.2355], ["O", 0.1663, 0.9295, 0.6971], ["O", 0.3385, 0.2428, 0.8498], ["O", 0.5326, 0.6022, 0.3252], ["O", 0.2265, 0.4702, 0.6047], ["Ho", 0.1548, 0.3137, 0.7574], ["O", 0.9406, 0.3, 0.3995], ["O", 0.6027, 0.3824, 0.8142], ["O", 0.0436, 0.2079, 0.8564], ["Ho", 0.0057, 0.2242, 0.3216], ["O", 0.9832, 0.3523, 0.7742], ["O", 0.0461, 0.0964, 0.2587], ["O", 0.4042, 0.7959, 0.7532], ["Ho", 0.7091, 0.3787, 0.6384], ["O", 0.2014, 0.7558, 0.5692], ["O", 0.6888, 0.9181, 0.4004], ["Ho", 0.7072, 0.9953, 0.6142], ["O", 0.5257, 0.5412, 0.4808], ["O", 0.6773, 0.5087, 0.3979], ["O", 0.1012, 0.102, 0.7569], ["Ho", 0.8896, 0.194, 0.4741], ["O", 0.8378, 0.4686, 0.7081], ["Ho", 0.3582, 0.6345, 0.3227], ["O", 0.6836, 0.3709, 0.5482], ["O", 0.4677, 0.1049, 0.5386], ["Ho", 0.822, 0.1959, 0.856], ["O", 0.6029, 0.6417, 0.8735], ["O", 0.692, 0.1619, 0.6654], ["O", 0.7902, 0.6706, 0.7745], ["O", 0.6012, 0.1894, 0.3511], ["Ho", 0.4366, 0.198, 0.3112], ["O", 0.4718, 0.8668, 0.33], ["Ho", 0.3005, 0.1353, 0.722], ["O", 0.1787, 0.4335, 0.3364], ["O", 0.7878, 0.1082, 0.3019], ["O", 0.6834, 0.1957, 0.4582], ["Ho", 0.2334, 0.8258, 0.7532], ["O", 0.225, 0.2041, 0.6556], ["Ho", 0.8097, 0.1452, 0.7354], ["O", 0.5376, 0.112, 0.2366], ["Ho", 0.0145, 0.5726, 0.5302], ["O", 0.3671, 0.2552, 0.3784], ["O", 0.2695, 0.9977, 0.8077], ["O", 0.7882, 0.0217, 0.8085], ["Ge", 0.0754, 0.4852, 0.8238], ["O", 0.7598, 0.1649, 0.5542], ["O", 0.9226, 0.6983, 0.5498], ["O", 0.269, 0.9882, 0.2879], ["Ge", 0.1617, 0.7833, 0.4029], ["O", 0.7837, 0.9715, 0.6875], ["Ho", 0.3296, 0.699, 0.6162], ["Ho", 0.1368, 0.0688, 0.8389], ["O", 0.0031, 0.2615, 0.6842], ["Ho", 0.3826, 0.8916, 0.2587], ["O", 0.0752, 0.6176, 0.7864], ["O", 0.1996, 0.0303, 0.501], ["O", 0.9376, 0.8795, 0.8649], ["O", 0.0437, 0.8359, 0.3897], ["O", 0.4819, 0.9259, 0.6338], ["Ho", 0.7693, 0.3737, 0.4013], ["Ho", 0.1904, 0.1465, 0.4304], ["O", 0.1568, 0.6586, 0.3598], ["Ho", 0.4584, 0.4685, 0.3991], ["O", 0.051, 0.3846, 0.5092], ["Ho", 0.8097, 0.4827, 0.7909], ["O", 0.6034, 0.3749, 0.2744], ["O", 0.3753, 0.3496, 0.5704], ["Ge", 0.511, 0.0667, 0.6716], ["O", 0.5459, 0.6531, 0.7699], ["Ho", 0.0481, 0.9179, 0.3015], ["Ho", 0.7345, 0.5741, 0.4938], ["Ho", 0.7313, 0.579, 0.3124], ["O", 0.2205, 0.4724, 0.8302], ["Ho", 0.0435, 0.5826, 0.2846], ["O", 0.319, 0.9328, 0.4131], ["H", 0.5326, 0.7613, 0.2099], ["H", 0.5171, 0.1584, 0.2091], ["H", 0.0379, 0.1041, 0.2207], ["H", 0.9931, 0.3495, 0.218], ["H", 0.626, 0.6326, 0.9096], ["H", 0.1153, 0.2943, 0.8696], ["H", 0.9475, 0.8036, 0.8755], ["H", 0.5581, 0.0461, 0.9106]]}, "definitions": "The barrier for holes is the channel's valence edge less the insulator's, and that for electrons is the insulator's conduction edge less the channel's. By our own rule, the glass's valence edge passes over one filled level for every 20 anions, which in oxides usually puts it 0.2 to 0.7 eV under the highest, and with nitrogen can put it further. Its conduction edge passes over up to as many empty levels that are spread over fewer than ten atoms.", "run_times": ["r²SCAN and HSE06 on the channel in our DFT code, 2 runs (3 to 12 atoms): 24 to 45 s each on 16 vCPUs (AMD EPYC, Intel Xeon).", "melt, quench and vibrations of the glass with PET-MAD, 6 runs (102 atoms): 1,863 to 2,447 s each on 4 vCPUs (AMD EPYC).", "r²SCAN relaxation of the glass in our DFT code, 6 runs (102 atoms): 233 to 535 s each on 16 vCPUs (AMD EPYC, Intel Xeon).", "levels of the glass in our DFT code, once with HSE06 and twice with dielectric-dependent PBE0, 6 runs (102 atoms): 219 to 376 s each on 16 vCPUs (AMD EPYC).", "melt and quench of the film with PET-MAD, 16 runs (132 atoms): 800 to 4,768 s each on 4 vCPUs (AMD EPYC, Intel Xeon).", "relaxation of the sheet on the film with PET-MAD and D3, 16 runs (168 atoms): 391 to 791 s each on 4 vCPUs (AMD EPYC).", "r²SCAN+rVV10 relaxation of the stack in our DFT code, 16 runs (168 atoms): 92 to 549 s each on 16 vCPUs (AMD EPYC, Intel Xeon)."]}